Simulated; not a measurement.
{"formula": "C12H8Ag2FeN8", "space_group": "C2/c", "property": "refractive index and optical absorption", "method": {"name": "r²SCAN+rVV10 by independent particles, moved to HSE06's gap, without excitons, local fields, phonons or spin–orbit coupling", "program": "dft"}, "notes": ["The onsets share the error of HSE06's gap. In our tests on eight compounds of Cr, Fe, Co or Ni without moments, HSE06's gap was always wider than the measured one, by 0.5 to 2.3 eV, about as much as it lay above plain r²SCAN's.", "Coordinates of k are in the reciprocal axes of the conventional cell.", "The remaining notes are on the crystal's structure and ground state.", "The gap in r²SCAN+rVV10 is typically 20 to 30% too narrow, by our tests."], "caution": "Some of these results are doubtful; see the notes after them.", "structure": {"cell": {"a": 6.813, "b": 15.628, "c": 13.19, "beta": 97.88}, "sites": [["Ag", "4e", 0, 0.3302, 0.25], ["Ag", "4e", 0, 0.5131, 0.25], ["Fe", "4a", 0, 0, 0], ["C", "8f", 0.0467, 0.314, 0.9236], ["C", "8f", 0.0851, 0.1582, 0.1156], ["C", "8f", 0.1398, 0.257, 0.8659], ["C", "8f", 0.1507, 0.3865, 0.9596], ["C", "8f", 0.2139, 0.3795, 0.3681], ["C", "8f", 0.2348, 0.4831, 0.6676], ["N", "8f", 0.156, 0.0075, 0.392], ["N", "8f", 0.162, 0.0997, 0.0575], ["N", "8f", 0.1772, 0.0775, 0.5781], ["N", "8f", 0.1766, 0.2275, 0.1553], ["H", "8f", 0.0645, 0.1471, 0.3691], ["H", "8f", 0.102, 0.3032, 0.559], ["H", "8f", 0.0699, 0.1979, 0.8365], ["H", "8f", 0.0861, 0.4336, 1.0051]], "relaxed_in": "r²SCAN+rVV10", "starting_structure": "a measured one from the Crystallography Open Database"}, "values": {"refractive_index_at_long_wavelengths": 1.92, "electronic_permittivity": 3.7, "refractive_index_at_589_nm": 2.0, "refractive_index_at_589_nm_by_polarisation": {"nearly perpendicular to the ab plane": 1.91, "along b": 2.03, "at 8° from a": 2.06}, "birefringence_at_long_wavelengths": 0.143, "birefringence_at_589_nm": 0.156, "abbe_number": 13, "onset_of_direct_absorption_at_1_per_μm_eV": 3.16, "onset_above_band_gap_eV": 0.06, "onset_of_direct_absorption_at_10_per_μm_eV": 3.25, "direct_absorption_at_589_nm_per_μm": 0, "efficiency_of_an_ideal_solar_cell_0.5_μm_thick_by_direct_absorption_percent": 3.0}, "ground_state": {"method": "r²SCAN+rVV10", "program": "dft", "energy_above_hull_meV_per_atom": 286, "magnetic_order": "none"}, "notes_on_the_results": {"notes": ["The shift to HSE06's gap, of 1.30 eV, is probably set by d or f levels. It would then be false for the other transitions, and this spectrum far from the real one.", "Every transition is moved up by 1.30 eV, which makes the least direct gap 3.13 eV, as in HSE06. The band gap in HSE06 is 3.10 eV, and without phonons nothing is absorbed between the two.", "The transition across r²SCAN+rVV10's least direct gap, at the zone-boundary point k = (0.5, 0.5, 0), is forbidden or nearly so: its Kane energy 2|p|²/m is under 0.01 eV. The first transition at that point whose mean Kane energy is 1 eV or more lies 2.19 eV higher.", "The polarisations' onsets lie close together: their spread, from where one reaches 1 per μm to where all do, is 0.04 eV.", "Up to 10 eV, the mean ε₂, smoothed by 0.1 eV, has peaks of 2.1 at 3.4 eV, 3.0 at 5.4 eV, 4.5 at 6.8 eV and 3.7 at 7.9 eV.", "Sunlight (AM1.5G) offers 1.3 mA/cm² above the band gap of 3.10 eV, of which a film 500 nm thick on a mirror, with no reflection at its front, absorbs 1.2. With only the radiative loss of a perfect absorber with that gap, a film's efficiency would be 3.0%.", "If this gap lies between the filled and the empty d levels of Fe, HSE06 may overstate it, since in pyrite it sets such levels over 1 eV farther apart than GW does (Zhang and Jiang, 2021, Front. Chem. 9, 747972). The onsets would then be too high, and the index too low.", "The remaining notes are on the crystal's structure and ground state.", "Its volume ends 12% smaller and its cell's c ends 7% shorter than in the measured structure from which it began, which is beyond the usual error.", "An atom of Fe has a shortest bond of 1.89 Å, against 2.12 in the starting structure. So it may have ended in a lower spin state than the real crystal's, and then the structure, moments and gap aren't the real one's."], "on_the_method": {"known_error": "In our test on pyrite, in which so large a shift was set by d levels, this method put the edge of absorption over 1 eV too high."}}, "run_times": {"this_property": ["HSE06 single point with band energies (62 atoms, 20 k-points, bands at 3 k-points): 45 s on 32 vCPUs (AMD EPYC).", "r²SCAN+rVV10 single point with independent-particle optics (62 atoms, 30 k-points, 321 bands, k·p interpolation between the k-points): 68 s on 16 vCPUs (AMD EPYC).", "r²SCAN+rVV10 single point with independent-particle optics (62 atoms, 30 k-points, 1 k-point for the optics, 93 empty bands): 42 s on 16 vCPUs (AMD EPYC).", "Together these used 53 vCPU-minutes."]}}